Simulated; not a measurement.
{"formula": "La2Zr2O7", "space_group": "C2/m", "property": "point defect", "of": {"defect": "interstitial H"}, "method": {"name": "DD-RSH-CAM supercell at one k-point, with the atoms held where r²SCAN left them after a search in PBEsol, and corrected for its size", "program": "VASP 6.6.1, with our DFT code for the band gap and the permittivities, and pydefect 0.10.1 for the correction", "known_error": "Hydrogen's levels were 0.13 eV from measured ones on average in eight semiconductors, though in wide gaps it came out deep where a shallow state is also seen."}, "notes": ["Charges from +1 to −1 were calculated, in a supercell of 55 atoms whose images lie 9.9 Å apart. There, at one mean-value k-point, away from Γ, VASP relaxed eleven defect structures with PBEsol, and then, with r²SCAN, the best at each charge that the defect held. A relaxation stops, often at its first step in the second functional, once it is predicted to gain under 4 meV more in the first or 8 meV in the second, and that gain is counted. One that runs out of steps may have up to 50 meV left. The size correction (after Kumagai and Oba) uses a static permittivity of 10.1 to 15.3 by axis.", "VASP then ran DD-RSH-CAM on four of the defect's structures and on the perfect cell, with the atoms held. Those are the states that were stable in r²SCAN or might become so, and the hybrid hasn't tested any other charge. The valence-band top is the perfect cell's highest level, moved by r²SCAN's step from its k-point to the true top, and the gap of 7.2 eV is DD-RSH-CAM's by our DFT code. DD-RSH-CAM's share of exact exchange falls from 100% at short range to 28% at long range, which is the inverse of the crystal's electronic permittivity, and is half way between at 0.4 Å. Where a band edge is made of d levels whose shell isn't full, DD-RSH-CAM's gap can be far too wide: by 1 to 3 eV in the monoxides from MnO to NiO (Liu et al., 2020, J. Phys.: Condens. Matter 32, 015502). In our tests it is 0.7 eV too wide in TiO₂, whose shell is empty, and in LiCoO₂, whose cobalt has no moment, it is 6.5 eV where HSE06 gives 4.2.", "Only its likeliest places were calculated, so a lower one may have been missed. Only the nearest neighbours are listed, so longer bonds may be left out.", "The remaining notes are on the crystal's structure and ground state.", "The gap in r²SCAN is typically 20 to 30% too narrow, by our tests."], "caution": "Some of these results are doubtful; see the notes after them.", "structure": {"cell": {"a": 7.189, "b": 10.04, "c": 5.651, "beta": 100.51}, "sites": [["La", "4g", 0, 0.3072, 0], ["Zr", "4i", 0.2531, 0, 0.4023], ["O", "2c", 0, 0, 0.5], ["O", "4i", 0.4412, 0, 0.7195], ["O", "8j", 0.2327, 0.1642, 0.2057]], "relaxed_in": "r²SCAN", "starting_structure": "a calculated one from the Alexandria database"}, "values": {"host_band_gap_eV": 7.2, "stable_charges": [1, -1], "transition_levels": [{"charges": "+1/-1", "above_valence_band_eV": 5.26, "below_conduction_band_eV": 1.94}]}, "ground_state": {"method": "r²SCAN", "program": "our DFT code", "energy_above_hull_meV_per_atom": 156, "magnetic_order": "none"}, "notes_on_the_results": {"notes": ["As the Fermi level rises through the gap, the defect's charge goes from +1 to −1. (+1/−1) lies 5.26 eV above the valence-band top and 1.94 eV below the conduction-band bottom. It takes more than one electron at once (negative U), and there the charge 0 lies 1.23 eV higher.", "Counting from the valence-band top, the study from r²SCAN's energies, in HSE06's gap of 5.6 eV, has (+1/−1) at 3.83 eV. That puts (+1/−1) 1.80 eV below HSE06's conduction-band bottom.", "At a charge of +1, it has 1 O at 0.98 Å. At a charge of −1, it has 1 Zr at 2.11 Å, 1 La at 2.44 Å and 2 O at 2.51 to 2.54 Å.", "Much of the conduction-band bottom lies on La, whose 4f levels r²SCAN misplaces, so the defect's levels are less sure than usual.", "The remaining notes are on the crystal's structure and ground state.", "The crystal lies 156 meV per atom above another structure of this formula, a measured one (COD 2002248) in space group Fd-3m."]}, "run_times": {"this_property": ["Our DFT code, r²SCAN DFPT permittivity and Born charges with their ground state (11 atoms, 48 k-points, further k-points of its own for the field's response): 9 s on 16 vCPUs (AMD EPYC).", "Our DFT code, RPA@r²SCAN dielectric matrix at one q-point with its ground state (11 atoms, 3 k-points, 836 empty bands, 150 eV screening cutoff): 11 s on 16 vCPUs (AMD EPYC).", "Our DFT code, DD-RSH-CAM single point (11 atoms, 30 k-points): 37 s on 16 vCPUs (Intel Xeon).", "Our DFT code, DD-RSH-CAM's screened stand-in single point with band energies (11 atoms, 30 k-points, bands at 3 k-points): 62 s on 16 vCPUs (AMD EPYC).", "Our DFT code, r²SCAN single point (11 atoms, 48 k-points): 8 s on 4 vCPUs (AMD EPYC).", "Our DFT code, HSE06 single point with band energies (11 atoms, 30 k-points, bands at 3 k-points): 62 s on 16 vCPUs (AMD EPYC).", "Our DFT code, r²SCAN single point with band energies (11 atoms, 80 k-points, bands at 4 k-points): 9 s on 4 vCPUs (AMD EPYC).", "Our DFT code, r²SCAN DFPT Γ-point phonons, permittivity and Born charges with their ground state (11 atoms, 48 k-points, further k-points of its own for the field's response): 24 s on 16 vCPUs (AMD EPYC).", "pydefect, finite-size charge corrections, 16 runs: 2 to 4 s each on 4 vCPUs, summing to 42 s.", "Its runs, timed or not, include those on the perfect crystal, and the semilocal search for the defect's structures."]}}